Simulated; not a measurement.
{"formula": "SrCaNi4", "space_group": "F-43m", "property": "magnetic moments under pressure", "method": {"name": "r²SCAN, from cells of slightly less and more volume with the shape and atoms relaxed, at 0 K", "program": "dft", "known_error": "In our tests of r²SCAN on three strongly magnetic metals, the net moment's fall with pressure was within 12% of the measured one in two of them, but three times too small in YFe₂, and in 29 crystals whose d ln m/d ln V was 1 or more, another meta-GGA found no magnetic order in half, and typically differed by a factor of two in the rest."}, "caution": "The crystal's structure or ground state is in some doubt; see the notes after the results.", "values": {"log_moment_slope_with_log_volume": 5.57, "hydrostatic_bulk_modulus_GPa": 90.3}, "structure": {"cell": {"a": 7.238}, "sites": [["Sr", "4a", 0, 0, 0], ["Ca", "4c", 0.25, 0.25, 0.25], ["Ni", "16e", 0.6242, 0.6242, 0.6242]], "relaxed_in": "r²SCAN", "starting_structure": "a calculated one from the Alexandria database"}, "ground_state": {"method": "r²SCAN", "program": "dft", "energy_above_hull_meV_per_atom": 90, "magnetic_order": "ferromagnetic", "kind_of_order_is_decided_in_this_method": false}, "notes_on_the_results": {"notes": ["With 2% less and more volume (steps of 0.02 in ln V), and the shape and atoms relaxed, in the same magnetic order, the pressure changes by +1.89 and −1.73 GPa, which is a bulk modulus of 90.3 GPa.", "The integral of the spin density's size, which is 0.18 μB per atom, changes by −11.23% when squeezed and by +11.03% when stretched, so d ln m/d ln V is 5.57. The net moment changes by −0.080 and +0.079 μB per formula unit.", "The remaining notes are on the crystal's structure and ground state.", "The magnetic order is undecided, since the lowest states are too close to rank with confidence. DFT often gives a metal weak moments that the real one lacks, so this one's may not be real."]}, "run_times": {"this_property": ["r²SCAN relaxation in a fixed cell, 3 runs (6 atoms, 1,024 k-points, spin-polarised): from 11 s (1 step) to 34 s (3 steps) on 16 vCPUs, summing to 57 s."]}}